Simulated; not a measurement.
{"formula": "CuAlGe2S6", "space_group": "C2/c", "property": "band gap under pressure", "method": {"name": "r²SCAN, from cells of slightly less and more volume with the shape and atoms relaxed, at 0 K", "program": "dft", "known_error": "In our tests of r²SCAN on nine mostly stiff crystals without moments, the gap's dE/d ln V was on average 1.0 eV from the measured one and its dE/dP 7 meV per GPa, though a soft crystal's error per GPa can be many times that."}, "notes": ["The remaining notes are on the crystal's structure and ground state.", "r²SCAN puts Cu's and Ag's filled d levels too high, so such a compound's gap is typically 0.6 to 1.1 eV too narrow, and can close."], "caution": "Some of these results are doubtful; see the notes after them.", "structure": {"cell": {"a": 12.446, "b": 12.949, "c": 6.071, "beta": 115.03}, "sites": [["Cu", "4e", 0, 0.2146, 0.25], ["Al", "4e", 0, 0.8058, 0.25], ["Ge", "8f", 0.2113, 0.4176, 0.8081], ["S", "8f", 0.095, 0.096, 0.0898], ["S", "8f", 0.1283, 0.2684, 0.625], ["S", "8f", 0.1469, 0.4361, 0.0975]], "relaxed_in": "r²SCAN", "starting_structure": "a calculated one from the Alexandria database"}, "values": {"gap_slope_with_pressure_meV_per_GPa": 63.6, "gap_slope_with_log_volume_eV": -1.61, "least_direct_gap_slope_with_log_volume_eV": null, "hydrostatic_bulk_modulus_GPa": 25.3}, "ground_state": {"method": "r²SCAN", "program": "dft", "energy_above_hull_meV_per_atom": 95, "band_gap_eV": 1.6, "magnetic_order": "none"}, "notes_on_the_results": {"notes": ["With 2% less and more volume (steps of 0.02 in ln V), and the shape and atoms relaxed, the pressure changes by +0.53 and −0.48 GPa, which is a bulk modulus of 25.3 GPa. Each 1% of volume changes a by 0.20%, b by 0.63% and c by 0.31%, and the angles too.", "The r²SCAN gap changes by +31 meV when squeezed and by −33 meV when stretched, so dE/d ln V is −1.61 eV and dE/dP is 63.6 meV per GPa.", "The least direct gap changes by +48 meV when squeezed and by −33 meV when stretched. Those make no single slope. The squeezed side alone gives a dE/d ln V of −2.41 eV and the stretched side −1.65, and neither counts as a result."]}, "run_times": {"this_property": ["r²SCAN relaxation in a fixed cell, 7 runs (20 atoms, 90 k-points): from 15 s (2 steps) to 67 s (5 steps) on 16 vCPUs, summing to 3.5 min.", "r²SCAN single point with band energies, 3 runs (20 atoms, 24 k-points, bands at 50 k-points): 8 to 21 s each on 16 vCPUs, summing to 40 s.", "Together these used 66 vCPU-minutes."]}}